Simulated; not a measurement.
{"formula": "Ba2Pd3Ga4Sn", "space_group": "P-4m2", "property": "plasma frequency and Fermi velocity", "method": {"name": "r²SCAN", "program": "The DFT code and BoltzTraP2 26.3.1", "known_error": "In our tests on 28 metals, its plasma frequencies missed the measured ones by 13% in the median and were mostly too high, most of all in the magnets Fe and FeSn, at 1.7 and 2.6 times the measured."}, "notes": ["BoltzTraP2 interpolated the bands from 234 irreducible k-points. The sums over the Fermi surface are at 300 K, without spin–orbit coupling. The plasma frequency is Drude's, unscreened. All electrons are taken to have one mean free path λ, which isn't calculated. Correlations that make electrons heavier are left out."], "values": {"plasma_frequency_eV": 3.75, "rms_fermi_velocity_1e5_m_per_s": 4.69, "resistivity_times_mean_free_path_1e-16_ohm_m2": 17.3, "lowest_plasma_frequency_eV": 2.17, "highest_plasma_frequency_eV": 4.33, "resistivity_times_mean_free_path_along_best_axis_1e-16_ohm_m2": 13.2, "resistivity_times_mean_free_path_along_worst_axis_1e-16_ohm_m2": 46.4}, "structure": {"cell": {"a": 4.507, "c": 10.958}, "sites": [["Ba", "2g", 0, 0.5, 0.2574], ["Pd", "1a", 0, 0, 0], ["Pd", "2g", 0, 0.5, 0.6161], ["Ga", "1c", 0.5, 0.5, 0.5], ["Ga", "1d", 0, 0, 0.5], ["Ga", "2g", 0, 0.5, 0.8563], ["Sn", "1b", 0.5, 0.5, 0]], "relaxed_in": "r²SCAN", "starting_structure": "a calculated one from the Alexandria database"}, "ground_state": {"method": "r²SCAN", "program": "dft", "energy_above_hull_meV_per_atom": 74, "magnetic_order": "none"}, "notes_on_the_results": {"notes": ["The plasma frequency is 4.33 eV in the ab plane and 2.17 along c, with a root mean square of 3.75. On their own k-mesh, these sums have 0.54 states per eV and atom at the Fermi level.", "The resistivity times λ is 13.2 × 10⁻¹⁶ Ω m² in the ab plane and 46.4 along c, with a harmonic mean of 17.3."]}, "run_times": {"this_property": ["r²SCAN single point with band energies (10 atoms, 196 k-points, bands at 42 k-points): 25 s on 4 vCPUs (AMD EPYC).", "r²SCAN single point with band energies, 4 runs (10 atoms, 196 k-points): from 17 s (bands at 105 k-points) to 57 s (bands at 320 k-points) on 16 vCPUs, summing to 2.1 min.", "BoltzTraP2, band interpolation and Boltzmann transport, 3 runs (10 atoms, 7 bands): from 4 s (42 irreducible k-points) to 5 s (234 irreducible k-points) on 4 vCPUs (AMD EPYC), summing to 13 s.", "Together these used 36 vCPU-minutes."]}}